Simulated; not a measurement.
{"property": "core-level binding energies and their shifts (XPS)", "molecule": "ZrCp2Cl2", "molecule_name": "dichlorobis(cyclopentadienyl)zirconium", "structure_from": "One conformer of a single free molecule, which r²SCAN+rVV10 in our DFT code relaxed from the learned potential OrbMol's. Some such vapours are largely dimers, and some of these compounds may never have been made.", "series": ["Core levels of compounds of Zr, as free molecules, changing the ligands", "Core levels of the compounds MCp2Cl2, as free molecules, changing the central atom M"], "definition": "A binding energy is the energy that takes one electron out of that atom's core shell, with the other electrons relaxed and the nuclei held, as in the main line of an X-ray photoelectron spectrum (XPS). It counts from the vacuum level. A shift is this line less the other, so that a positive one is a higher binding energy. Its initial-state part is the change in the depth of the shell's Kohn–Sham level without a hole, and its final-state part is the rest, which is negative where the hole is better screened. Satellites, multiplets and vibrations are left out.", "method": "Plane-wave PAW DFT in VASP 6.6.1, in r²SCAN, HSE06, RPBE and PBEsol, all on that one structure, with a cutoff of 450 eV, real-space projectors, Gaussian smearing of 0.05 eV and a cube 17 Å wide, with the Coulomb kernel cut off. The PAW files are Zr_sv, C, H and Cl_GW. Each energy is the difference of two self-consistent total energies, with and without the hole (ΔSCF). The hole is spherical and has no spin, and the rest of the core is frozen. The runs have no spin. The electron leaves the molecule. With a hole the bands' fillings are held, with few or no empty bands, so VASP's warnings of too few bands and of their order are expected. The energy is minimised until a step gains under 3 meV, or for at most 40 steps (twice, if those still gain over 30), in PBEsol from the ground state's orbitals, and then in each other functional from the last one's. That aims at the state which grows out of the ground state, though where the hole pulls an empty level down, electrons can drift into it. Charges are Bader's, from critic2, and count the hole's own. They're only a rough guide to a shift, since a hole makes its atom's basin swell, and the border between two atoms of one element moves easily.", "scale": "The calculation gives only differences, so each functional is made to match one measured line of each element, which no shift depends on: Zr 3d5/2 at 178.8 eV from the Fermi level in zirconium (as given by the X-Ray Data Booklet), with HSE06 made to match r²SCAN on ZrCl4 gas instead; C 1s at 290.84 eV in CH4 gas (as given by Wang and Chong, 2025); Cl 2p3/2 at 207.39 eV in HCl gas (as given by Beach, 1985). ", "known_errors": "Our lab check was on free molecules. r²SCAN missed 90 measured shifts between two gases or two atoms of one by 0.14 eV on average, or 7% of their mean size (HSE06 by 0.16 eV, RPBE by 0.21 eV and PBEsol by 0.17 eV), and by 0.8 at most, and had the right sign in 86 of the 86 of 0.2 eV or more. That met our own marks. It didn't cover all of this molecule's elements. A transition metal's own line in a compound is less sure: r²SCAN missed 6 measured shifts of Ti, Cr, Fe and Co between gases by 0.45 eV on average, or 18% (HSE06 by 0.30 eV). The scale of Zr is set in a metallic crystal, and carries over to other materials less well. On such scales r²SCAN's binding energies of gases were off from measurements by -0.1 to +0.1 eV for Sn, -1.2 to -0.3 eV for Ti, -1.1 to -0.3 eV for Cr, +0.3 to +0.4 eV for Fe and +0.2 to +0.9 eV for Co (at most 0.3%), and no other element was tested. A distance between such a line and another element's has that error too, and shifts between like compounds should be surer. On the molecules by which we chose the PAW files, r²SCAN's shifts differed on average from those of all-electron PySCF, whose whole core relaxes, by 0.05 eV for Zr (2%; 4 molecules; 0.05 eV in the final-state part alone), 0.05 eV for C (1%; 10 molecules; 0.03 eV in the final-state part alone) and 0.09 eV for Cl (3%; 7 molecules; 0.03 eV in the final-state part alone). A line also depends on its structure: bonds 0.02 Å shorter moved one molecule's Hf 4f by 0.22 eV.", "lines": [{"line": "Zr 3d5/2", "atom": "Zr1", "which_is": "Zr bonded to 2 Cl and 10 C", "atoms_like_it_with_itself": 1, "bond_lengths_ang": {"Cl": [2.42, 2.42], "C": "2.51 to 2.55"}, "binding_energy_eV": {"r²SCAN": 187.14, "HSE06": 186.98, "RPBE": 186.88, "PBEsol": 186.9}, "shifts": [{"from": "free ZrCl4's Zr bonded to 4 Cl", "eV": {"r²SCAN": -2.21, "HSE06": -2.37, "RPBE": -2.11, "PBEsol": -2.06}, "initial-state_part_in_r²SCAN_eV": -1.55, "final-state_part_in_r²SCAN_eV": -0.66}], "in_r²SCAN": {"bader_charge_without_and_with_the_hole_e": [2.17, 1.99]}}, {"line": "C 1s", "atom": "C2", "which_is": "C bonded to H, 2 C and Zr", "atoms_like_it_with_itself": 10, "bond_lengths_ang": {"H": [1.08], "C": [1.41, 1.42], "Zr": [2.53]}, "binding_energy_eV": {"r²SCAN": 290.52, "HSE06": 290.6, "RPBE": 290.41, "PBEsol": 290.6}, "shifts": [{"from": "free CH4's C bonded to 4 H", "eV": {"r²SCAN": -0.32, "HSE06": -0.24, "RPBE": -0.43, "PBEsol": -0.24}, "initial-state_part_in_r²SCAN_eV": 1.35, "final-state_part_in_r²SCAN_eV": -1.67}], "in_r²SCAN": {"bader_charge_without_and_with_the_hole_e": [-0.07, -1.25], "range_of_the_like_atoms'_initial-state_shifts_from_this_one_eV": [-0.14, 0.11]}}, {"line": "Cl 2p3/2", "atom": "Cl3", "which_is": "Cl bonded to Zr", "atoms_like_it_with_itself": 2, "bond_lengths_ang": {"Zr": [2.42]}, "binding_energy_eV": {"r²SCAN": 204.1, "HSE06": 204.07, "RPBE": 204.04, "PBEsol": 204.18}, "shifts": [{"from": "free HCl's Cl bonded to H", "eV": {"r²SCAN": -3.29, "HSE06": -3.32, "RPBE": -3.35, "PBEsol": -3.21}, "initial-state_part_in_r²SCAN_eV": -1.53, "final-state_part_in_r²SCAN_eV": -1.76}], "in_r²SCAN": {"bader_charge_without_and_with_the_hole_e": [-0.66, 0.05]}}], "agreement_of_the_functionals": {"shifts_whose_sign_they_agree_on": 3, "shifts_whose_sign_they_disagree_on": 0, "their_mean_span": "0.22 eV, or 11% of the shifts' mean size"}, "structure": {"about": "In Å. The atoms with lines are numbered.", "atoms": ["Zr1 0.00 0.00 0.00", "C2 -1.67 0.09 1.90", "Cl3 -2.02 -0.30 -1.29", "C 2.27 -1.00 -0.47", "C 1.76 -1.67 0.65", "C 0.62 -2.42 0.24", "C 0.47 -2.23 -1.15", "C 1.47 -1.34 -1.59", "H 3.11 -0.32 -0.49", "H 2.16 -1.62 1.66", "H 0.01 -3.04 0.87", "H -0.32 -2.64 -1.76", "H 1.58 -0.95 -2.59", "C 0.48 0.75 2.34", "C -0.21 1.84 1.75", "C -1.52 1.43 1.46", "C -0.44 -0.33 2.46", "H 1.50 0.75 2.68", "H 0.23 2.80 1.51", "H -2.27 2.01 0.95", "H -2.56 -0.51 1.80", "H -0.23 -1.29 2.88", "Cl 0.97 1.88 -1.17"]}, "run_times": ["the ground state of a molecule in VASP, in PBEsol and then RPBE and then r²SCAN and then HSE06 (23 atoms): 331 s on 16 vCPUs (AMD EPYC).", "a core hole of a molecule in VASP, in PBEsol and then RPBE and then r²SCAN and then HSE06, 3 runs (23 atoms): 239 to 319 s each on 16 vCPUs (AMD EPYC)."]}